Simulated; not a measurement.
{"formula": "Cs2Sn2O3", "space_group": "Pnma", "property": "large polarons", "method": {"name": "r²SCAN+rVV10, by Fröhlich's model and Feynman's solution of it, from the band masses, the Born charges and the vibrations at Γ, with the response to a field in r²SCAN", "program": "dft", "known_error": "In our tests on six simple semiconductors and halides, the electrons' coupling lay within 20% of the value that follows from measurements in five (listed by Devreese, arXiv:cond-mat/0004497) and was half of it in CuCl (whose measured phonon we took from memory), and holes, edges of d or f bands and compounds of Pb, Bi or Po weren't tested."}, "notes": ["Spin–orbit coupling is left out. Where an edge is made of the levels of Sn, other than s levels, it can change that carrier's mass severalfold, and the other values change with the mass.", "Masses are in electron masses, at the polar phonons' energy from each band edge, and α is the Fröhlich coupling. The model leaves out short-range forces, which can trap a carrier whatever its α.", "Here k is in the reciprocal vectors of the cell that is given.", "The remaining notes are on the crystal's structure and ground state.", "The gap in r²SCAN+rVV10 is typically 20 to 30% too narrow, by our tests."], "caution": "Some of these results are doubtful; see the notes after them.", "structure": {"cell": {"a": 13.623, "b": 6.087, "c": 8.839}, "sites": [["Cs", "4c", 0.0934, 0.25, 0.1662], ["Cs", "4c", 0.3701, 0.25, 0.9693], ["Sn", "4c", 0.1318, 0.25, 0.7221], ["Sn", "4c", 0.303, 0.25, 0.4226], ["O", "4c", 0.1587, 0.25, 0.4944], ["O", "8d", 0.2264, 0.5026, 0.7691]], "relaxed_in": "r²SCAN+rVV10", "starting_structure": "a measured one from the Crystallography Open Database"}, "values": {"electron_frohlich_coupling": null, "electron_polaron_binding_meV": null, "electron_polaron_mass_m_e": null, "hole_frohlich_coupling": 5.82, "hole_polaron_binding_meV": null, "hole_polaron_mass_m_e": null, "mean_longitudinal_polar_phonon_meV": 31}, "ground_state": {"method": "r²SCAN+rVV10", "program": "dft", "energy_above_hull_meV_per_atom": 0, "magnetic_order": "none"}, "notes_on_the_results": {"notes": ["ε∞ is 3.79 and ε₀ is 7.60, and 1/ε∞ − 1/ε₀, as a mean over directions, is 0.131. The longitudinal polar modes that screen most lie between 8 and 74 meV. One mean stands for them only roughly.", "Electrons, at a point near k = (0, 0.3, 0.32): the conductivity mass is 1.9, and α uses ⟨√m⟩² = 2.3. Summed over the polar modes, α is 4.72, and with a mean phonon of 30 meV the length √(ħ/2mω) is 7.3 Å. The polaron is bound by 154 meV, and its mass is 10. With the band's anisotropy, the coupling adds to the polaron's mass, to first order, as α = 6.27 would in a round band. By direction and band, the masses run from about 1.0 to 27 or more, so one mass stands for them only roughly. The polaron's mass is unsure, since at so strong a coupling it rises steeply with any error in α, and the carrier may trap itself. None of these numbers for the electrons counts as a value, since in some directions their band turns back short of the energy at which its mass is fitted, so that the fitted masses jump from one direction to the next.", "Holes, at a point near k = (0, 0, 0.2): the conductivity mass is 4.4, and α uses ⟨√m⟩² = 3.7. Summed over the polar modes, α is 5.82, and with a mean phonon of 31 meV the length √(ħ/2mω) is 5.8 Å. The polaron is bound by 201 meV, and its mass is 33. With the band's anisotropy, the coupling adds to the polaron's mass, to first order, as α = 6.71 would in a round band. By direction and band, the masses run from about 1.8 to 8.4 or more, so one mass stands for them only roughly. The polaron's binding and mass count as no value, since so strongly coupled a carrier may well trap itself and hop, which a large polaron's model doesn't describe.", "Each band within 0.12 eV of an edge is calculated out to 0.4 Å⁻¹ from it, and interpolated smoothly between the calculated directions. The conductivity mass is from the carriers' mean squared speed in those bands, by Boltzmann's weights. Their kT is set to two fifths of the phonons' energy, so that a parabolic band's current would be carried at that energy.", "For the coupling and the range of masses, a band is taken as a parabola in each direction, which understates α and the polaron's mass where it flattens further out. Where it doesn't reach the phonons' energy, the parabola is fitted where it comes nearest to that, and is rough. In the coupling, a split-off band counts by its Boltzmann factor at 300 K, or is left out if it's over 0.04 eV away and flat in some direction. A polaron's mass is the conductivity mass times the factor that Feynman's whole solution gives for the ellipsoid that best fits its band.", "The lowest vibration at Γ, at 13 cm⁻¹, is too near zero to tell whether the crystal would distort."]}, "run_times": {"this_property": ["r²SCAN+rVV10 finite-difference Γ-point phonons with their ground state (28 atoms, 24 k-points): 4.0 min on 16 vCPUs (AMD EPYC).", "r²SCAN DFPT permittivity and Born charges with their ground state (28 atoms, 24 k-points, further k-points of its own for the field's response): 57 s on 16 vCPUs (AMD EPYC).", "r²SCAN+rVV10 single point with band energies, 2 runs (28 atoms, 12 k-points): 52 s (bands at 105 k-points) and 65 s (bands at 204 k-points) on 16 vCPUs (Intel Xeon).", "r²SCAN+rVV10 single point with band energies (28 atoms, 12 k-points, bands at 1 k-point): 31 s on 4 vCPUs (Intel Xeon).", "Together these used 1.9 vCPU-hours."]}}